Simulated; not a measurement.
{"formula": "PbCd(CO3)2", "space_group": "R-3", "property": "relaxed structure and formation energy", "method": {"name": "r²SCAN", "program": "dft", "known_error": "On oxides and halides in our tests, it missed measured formation enthalpies by 0.07 eV per atom and volumes by 1% on average. Its competing phases and elements may have used any of our builds. Put on one zero, their energies agreed within 0.13 meV per atom in nine of ten, but about one magnetic run in fifty ended in another state."}, "notes": ["A learned potential took the relaxation's first steps, and DFT finished it. No distortion of lower symmetry was looked for, except any that an order of spins or orbitals brings, so the crystal may be unstable against one.", "The values with spin–orbit coupling rest on a further run, with no atom moved. All the others leave it out. In our tests on four compounds of Pb, formation energies lay 0.12 eV per atom below measured enthalpies on average without the coupling, and 0.03 below with it.", "The hull is built from a list of measured and predicted phases of these elements, in the same method. Most of those were relaxed by a learned potential and then loosely by DFT, which in a few left the potential's cell as it was.", "Without spin–orbit coupling, which lowers free atoms of Tl, Pb, Bi and Po, the cohesive energy is too high.", "The formation energy is relative to fcc Pb, hcp Cd, graphite and O₂ molecules.", "Our list of phases has no other structure of this formula, so none was compared.", "The gap in r²SCAN is typically 20 to 30% too narrow, by our tests.", "With spin–orbit coupling a gap in r²SCAN is usually too narrow, so it needn't be nearer the real one than the gap without."], "values": {"formation_energy_eV_per_atom": -1.484, "energy_above_hull_meV_per_atom": 17, "cohesive_energy_eV_per_atom": 5.1, "band_gap_eV": 3.89, "gap_is_direct": false, "least_direct_gap_eV": 4.29, "density_g_per_cm3": 5.59, "volume_Å3_per_atom": 13.05, "magnetic_order": "none", "formation_energy_with_spin_orbit_eV_per_atom": -1.447, "band_gap_with_spin_orbit_eV": 3.76, "least_direct_gap_with_spin_orbit_eV": 4.06, "dimensions_of_bonding": 3, "is_polar": false, "nearest_neighbours_Å": {"C–O": 1.29, "Cd–O": 2.29, "Pb–O": 2.57}, "neighbours": {"Pb": "6 O at 2.57 Å [PbO₆ octahedron]", "Cd": "6 O at 2.29 Å [CdO₆ octahedron]", "C": "3 O at 1.29 Å", "O": "1 C at 1.29 Å, 1 Cd at 2.29 Å (C–O–Cd 127°) and 1 Pb at 2.57 Å"}, "lowest_mixture_of_other_formulas": [{"formula": "CdCO3", "space_group": "R-3c", "share_of_atoms": 0.5, "formation_energy_eV_per_atom": -1.508, "structure_is_from": "the Materials Project"}, {"formula": "PbCO3", "space_group": "Pnma", "share_of_atoms": 0.5, "formation_energy_eV_per_atom": -1.494, "structure_is_from": "the Materials Project"}], "energy_above_that_mixture_meV_per_atom": 17}, "structure": {"cell": {"a": 5.103, "c": 17.366}, "sites": [["Pb", "3a", 0, 0, 0], ["Cd", "3b", 0, 0, 0.5], ["C", "6c", 0, 0, 0.2436], ["O", "18f", 0.031, 0.2663, 0.2447]], "relaxed_in": "r²SCAN", "before_relaxation": {"source": "a calculated one, made by putting other elements into a structure from the Materials Project or the Crystallography Open Database and relaxing it with the learned potential PET-OMat", "space_group": "R-3", "cell": {"a": 5.191, "c": 17.46}, "sites": [["Pb", "3a", 0, 0, 0], ["Cd", "3b", 0, 0, 0.5], ["C", "6c", 0, 0, 0.2433], ["O", "18f", 0.0244, 0.2619, 0.2444]]}}, "notes_on_the_results": {"notes": ["Through its 6 O, Pb shares corners with 6 Cd and 6 C. Through its 6 O, Cd shares corners with 6 Pb and 6 C. Through its 3 O, C shares corners with 3 Pb and 3 Cd.", "No moments survive from a start with parallel spins.", "The band gap is indirect, from a point near k = (0, 0.37, 1.31) to the zone-boundary point k = (0, 0, 1.5). The least direct gap lies at the zone-boundary point k = (0, 0, 1.5). Here k is in the reciprocal axes of the conventional cell."]}, "run_times": {"relaxation_and_ground_state": ["The learned potential PET-MAD, first guess at the structure, which DFT may not use (10 atoms): 11 s on 4 vCPUs (AMD EPYC).", "r²SCAN single point, 3 runs (10 atoms): from 4 s (4×4×4 k-mesh) to 6 s (320 k-points) on 4 vCPUs (AMD EPYC), summing to 15 s.", "r²SCAN relaxation (10 atoms, 81 k-points, 6 steps): 5 s on 4 vCPUs (AMD EPYC).", "r²SCAN single point with band energies, 2 runs (10 atoms, 81 k-points): 4 s (bands at 26 k-points) and 5 s (bands at 92 k-points) on 4 vCPUs (AMD EPYC).", "r²SCAN+SOC single point with band energies (10 atoms, 4×4×4 k-mesh, bands at 9 k-points): 6 s on 4 vCPUs (AMD EPYC).", "r²SCAN+SOC single point with band energies (10 atoms, 4×4×4 k-mesh, with a search for the band edges over many further k-points): 5 s on 16 vCPUs (Intel Xeon).", "Together these used 4.4 vCPU-minutes."]}}